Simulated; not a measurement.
{"material": "Pd(111) on Ti-ended PbTiO₃(100) (tetragonal perovskite structure)", "family": "metal films on oxides and halides", "design": {"metal": "Pd(111)", "substrate": "PbTiO3(100):Ti"}, "interface": "Pd(111) on Ti-ended PbTiO₃(100) (tetragonal perovskite structure)", "metal_structure": "fcc", "model": "A clean film on a clean face, at 0 K. It is strained to a common cell with at least six of its atoms to a layer, and never to a smaller one or a multiple of that, even where the two lattices match, so it usually meets the face at many different sites. The work of adhesion is the work to part them, or twice the metal's surface energy if that is less. The contact angle follows from it by the Young–Dupré equation.", "method": "r²SCAN+rVV10 with PAW at 450 eV, in the DFT code. The learned potential PET-MAD searched for the face's reconstruction and the film's placing, and DFT relaxed the lowest that it found, with the ceramic's lower half held and the film's outer layers rigid. There is no dipole correction. Each material's crystal and surface energy, and an insulator's band edges, were calculated once beforehand, and aren't among this design's timed runs.", "check_against_measurements": {"summary": "The work of adhesion was compared with published wetting, mostly read at second hand (Harding 1970, Ogino 1973, Li 1992, Gladkikh 2015, and others). Nearly all is of liquid drops, whose works were divided by 0.78, the median ratio of the liquids' measured tensions to the calculated surface energies. On 46 pairs, changes were 0.73 J/m² off, against 0.84 for predicting none, but changes of substrate alone were no better than predicting none, and Fe, Co and Ni on silica came out about 1 J/m² too low. So the least change is supported only for a change of metal. A single contact angle, fitted to all pairs, does better, at 0.60. Pairs that reacted in the laboratory were left out, though some are allowed here, such as Ti on MgO. The angle was not scored, and the height and the barrier are unchecked. Three pairs that were found later, on Y₂O₃ and BaTiO₃, were missed by 0.4 to 0.6 J/m², and leave those figures nearly as they are. Only 16 of the listed crystals were compared, so the rest are unchecked, as are films of Sb, Bi and compounds.", "properties": {"work of adhesion": {"bar": "missed, with an error in a change of 0.73 J/m² where at most 0.45 was allowed, and 73% of signs right where 80% were needed", "least_change_taken_as_resolved": "0.8 J/m²"}}, "failed": {"a work of adhesion's change between two substrates": "an error in a change of 0.68 J/m², against a bar of 0.45 and 0.60 for predicting no change"}}, "warnings": ["This face's ending names its highest atoms, or an ionic crystal's highest cation, which needn't make up its whole outer plane.", "There is no Hubbard U, and no spin unless the metal is a magnet, so electrons that pass to the oxide's cations are poorly described.", "There is no spin–orbit coupling, which weakens the bonds of metallic bismuth, and lowers the conduction edge of a compound of lead or bismuth."], "work_of_adhesion_J_per_m2": 1.36, "work_to_part_J_per_m2": 1.36, "work_to_part_before_sides_relax_J_per_m2": 1.55, "work_to_part_by_PET_MAD_J_per_m2": 0.95, "contact_angle_degrees": 106, "metal_surface_energy_J_per_m2": 1.89, "ceramic_surface_energy_mean_of_both_faces_J_per_m2": 1.07, "first_layer_above_highest_ceramic_atom_angstrom": 2.19, "first_layer_to_nearest_ceramic_atom": {"Pd–Ti": {"least_angstrom": 2.52, "mean_angstrom": 2.86}, "Pd–O": {"least_angstrom": 2.2, "mean_angstrom": 2.49}, "Pd–Pb": {"least_angstrom": 4.22, "mean_angstrom": 4.44}}, "in_the_top_angstrom_of_a_cell_of_the_bare_face": "2 O and 1 Ti", "area_angstrom2": 65.3, "film_principal_strains": [0.0449, -0.0467], "angle_as_laid_between_film_shortest_in_plane_bond_and_face_shortest_repeat_degrees": 8.8, "k_mesh": [5, 2, 1], "electron_barrier_with_HSE06_edges_eV": 1.32, "ceramic_HSE06_gap_on_its_mesh_eV": 2.93, "barrier_range_over_the_middle_atoms_eV": 0.2, "barrier_definition": "The bulk's HSE06 conduction edge, lined up on the electrostatic potential at the slab's middle atoms, less the slab's r²SCAN+rVV10 Fermi level. The range is the span of those atoms' line-ups. That span is between single sites of a thin, relaxed slab, and isn't the mean's error. In 173 test designs the innermost atoms alone moved the mean by at most about 0.25 eV.", "bulk_HSE06_and_r2SCAN_edges_seconds_on_16_CPUs": 9, "crystals": ["PbTiO₃ is indexed in P4mm, with a = 3.874 Å, c = 4.215 Å, as DFT relaxed it. It started from the Crystallography Open Database's entry 2107521, which PET-MAD relaxed first."], "structure_relaxed_by_PET_MAD": {"cell_angstrom": [[3.874, 4.215, 0.0], [-7.749, 8.43, 0.0], [0.0, 0.0, 29.724]], "elements": ["Ti", "Ti", "Ti", "Ti", "O", "O", "O", "O", "O", "O", "O", "O", "Pb", "Pb", "Pb", "Pb", "O", "O", "O", "O", "Ti", "Ti", "Ti", "Ti", "O", "O", "O", "O", "O", "O", "O", "O", "Pb", "Pb", "Pb", "Pb", "O", "O", "O", "O", "Ti", "Ti", "Ti", "Ti", "O", "O", "O", "O", "O", "O", "O", "O", "Pb", "Pb", "Pb", "Pb", "O", "O", "O", "O", "Pd", "Pd", "Pd", "Pd", "Pd", "Pd", "Pd", "Pd", "Pd", "Pd", "Pd", "Pd", "Pd", "Pd", "Pd", "Pd", "Pd", "Pd", "Pd", "Pd", "Pd", "Pd", "Pd", "Pd", "Pd", "Pd", "Pd", "Pd", "Pd", "Pd", "Pd", "Pd", "Pd", "Pd", "Pd", "Pd", "Pd", "Pd", "Pd", "Pd"], "positions_angstrom": [[-1.95, 2.406, 15.137], [-1.935, 6.613, 15.085], [-5.82, 6.359, 15.09], [1.96, 2.126, 15.157], [1.795, 4.837, 15.214], [-1.7, 4.811, 15.172], [-2.11, 8.789, 15.057], [-5.722, 8.78, 15.162], [0.031, 7.084, 15.22], [-3.897, 6.53, 15.177], [-3.879, 11.002, 15.243], [0.029, 2.557, 15.225], [-3.832, 4.293, 13.209], [-3.92, 8.444, 13.176], [-0.03, -0.031, 13.348], [0.066, 4.3, 13.432], [-1.937, 2.654, 13.239], [-1.915, 6.803, 13.201], [-5.848, 6.768, 13.219], [1.96, 2.579, 13.271], [-1.908, 2.275, 11.268], [-1.916, 6.469, 11.244], [-5.835, 6.468, 11.246], [1.914, 2.273, 11.271], [1.96, 4.73, 11.294], [-1.93, 4.712, 11.246], [-1.973, 8.919, 11.26], [-5.806, 8.935, 11.291], [0.008, 6.866, 11.264], [-3.884, 6.827, 11.272], [-3.88, 11.071, 11.279], [0.013, 2.622, 11.263], [-0.0, 8.407, 9.332], [-3.874, 8.407, 9.332], [-3.874, 12.622, 9.332], [-0.0, 4.192, 9.332], [-1.937, 2.609, 9.332], [-1.937, 6.824, 9.332], [-5.812, 6.824, 9.332], [1.937, 2.609, 9.332], [-1.937, 2.232, 7.343], [-1.937, 6.447, 7.343], [-5.812, 6.447, 7.343], [1.937, 2.232, 7.343], [1.939, 4.669, 7.339], [-1.935, 4.669, 7.339], [-1.935, 8.884, 7.339], [-5.81, 8.884, 7.339], [0.0, 6.845, 7.377], [-3.874, 6.845, 7.377], [-3.874, 11.06, 7.377], [0.0, 2.63, 7.377], [-0.003, 8.214, 5.5], [-3.878, 8.214, 5.5], [-3.878, 12.429, 5.5], [-0.003, 3.999, 5.5], [-1.937, 2.619, 5.501], [-1.937, 6.834, 5.501], [-5.811, 6.834, 5.501], [1.937, 2.619, 5.501], [-1.895, 15.161, 17.641], [-3.836, 13.051, 17.566], [-6.519, 13.418, 17.409], [-4.553, 15.536, 17.438], [-7.364, 15.971, 17.364], [-10.054, 16.448, 17.394], [-5.386, 18.022, 17.419], [-8.084, 18.562, 17.366], [-3.106, 10.553, 17.477], [-1.157, 12.649, 17.436], [-0.601, 14.126, 19.781], [-2.535, 12.03, 19.755], [-5.265, 12.475, 19.797], [-3.35, 14.56, 19.802], [-6.049, 15.0, 19.673], [-8.771, 15.394, 19.679], [-4.09, 17.1, 19.7], [-6.832, 17.499, 19.677], [-9.505, 17.943, 19.675], [-7.578, 20.039, 19.685], [-3.226, 8.905, 21.977], [-1.288, 11.012, 21.977], [-4.0, 11.434, 21.977], [-2.063, 13.541, 21.977], [-4.775, 13.963, 21.977], [-7.487, 14.384, 21.977], [-2.838, 16.07, 21.977], [-5.55, 16.492, 21.977], [-8.262, 16.913, 21.977], [-6.325, 19.021, 21.977], [-1.676, 15.087, 24.224], [-3.613, 12.979, 24.224], [-6.325, 13.401, 24.224], [-4.388, 15.508, 24.224], [-7.1, 15.93, 24.224], [-9.812, 16.351, 24.224], [-5.163, 18.037, 24.224], [-7.875, 18.459, 24.224], [-2.838, 10.45, 24.224], [-0.901, 12.558, 24.224]]}, "structure_relaxed_by_DFT": {"cell_angstrom": [[3.874, 4.215, 0.0], [-7.749, 8.43, 0.0], [0.0, 0.0, 29.724]], "elements": ["Ti", "Ti", "Ti", "Ti", "O", "O", "O", "O", "O", "O", "O", "O", "Pb", "Pb", "Pb", "Pb", "O", "O", "O", "O", "Ti", "Ti", "Ti", "Ti", "O", "O", "O", "O", "O", "O", "O", "O", "Pb", "Pb", "Pb", "Pb", "O", "O", "O", "O", "Ti", "Ti", "Ti", "Ti", "O", "O", "O", "O", "O", "O", "O", "O", "Pb", "Pb", "Pb", "Pb", "O", "O", "O", "O", "Pd", "Pd", "Pd", "Pd", "Pd", "Pd", "Pd", "Pd", "Pd", "Pd", "Pd", "Pd", "Pd", "Pd", "Pd", "Pd", "Pd", "Pd", "Pd", "Pd", "Pd", "Pd", "Pd", "Pd", "Pd", "Pd", "Pd", "Pd", "Pd", "Pd", "Pd", "Pd", "Pd", "Pd", "Pd", "Pd", "Pd", "Pd", "Pd", "Pd"], "positions_angstrom": [[-1.96, 2.36, 15.091], [-1.945, 6.621, 15.057], [-5.832, 6.396, 15.057], [1.937, 2.14, 15.108], [1.786, 4.805, 15.162], [-1.724, 4.83, 15.157], [-2.092, 8.816, 15.041], [-5.757, 8.793, 15.105], [0.029, 7.07, 15.207], [-3.906, 6.587, 15.125], [-3.894, 10.983, 15.221], [0.005, 2.551, 15.19], [-3.844, 4.309, 13.226], [-3.924, 8.45, 13.199], [-0.041, -0.024, 13.283], [0.023, 4.279, 13.383], [-1.952, 2.661, 13.221], [-1.904, 6.817, 13.188], [-5.867, 6.782, 13.199], [1.954, 2.586, 13.242], [-1.926, 2.276, 11.25], [-1.919, 6.475, 11.232], [-5.828, 6.468, 11.231], [1.912, 2.268, 11.25], [1.95, 4.726, 11.295], [-1.932, 4.712, 11.248], [-1.968, 8.917, 11.256], [-5.814, 8.928, 11.284], [0.005, 6.858, 11.258], [-3.885, 6.818, 11.279], [-3.887, 11.068, 11.27], [0.005, 2.617, 11.268], [0.0, 8.407, 9.332], [-3.874, 8.407, 9.332], [-3.874, 12.622, 9.332], [0.0, 4.192, 9.332], [-1.937, 2.609, 9.332], [-1.937, 6.824, 9.332], [-5.812, 6.824, 9.332], [1.937, 2.609, 9.332], [-1.937, 2.232, 7.343], [-1.937, 6.447, 7.343], [-5.812, 6.447, 7.343], [1.937, 2.232, 7.343], [1.939, 4.669, 7.339], [-1.935, 4.669, 7.339], [-1.935, 8.884, 7.339], [-5.81, 8.884, 7.339], [0.0, 6.845, 7.377], [-3.874, 6.845, 7.377], [-3.874, 11.06, 7.377], [0.0, 2.63, 7.377], [-0.003, 8.214, 5.5], [-3.878, 8.214, 5.5], [-3.878, 12.429, 5.5], [-0.003, 3.999, 5.5], [-1.937, 2.619, 5.501], [-1.937, 6.834, 5.501], [-5.811, 6.834, 5.501], [1.937, 2.619, 5.501], [-1.948, 15.178, 17.594], [-3.895, 13.068, 17.517], [-6.573, 13.439, 17.388], [-4.608, 15.55, 17.402], [-7.396, 15.992, 17.327], [-10.1, 16.463, 17.351], [-5.427, 18.049, 17.403], [-8.145, 18.578, 17.34], [-3.175, 10.572, 17.42], [-1.216, 12.66, 17.402], [-0.597, 14.126, 19.728], [-2.532, 12.032, 19.704], [-5.265, 12.472, 19.749], [-3.355, 14.553, 19.753], [-6.054, 14.994, 19.634], [-8.769, 15.398, 19.635], [-4.097, 17.095, 19.675], [-6.838, 17.496, 19.644], [-9.508, 17.947, 19.628], [-7.574, 20.039, 19.646], [-3.187, 8.896, 21.92], [-1.25, 11.003, 21.92], [-3.962, 11.424, 21.92], [-2.025, 13.532, 21.92], [-4.737, 13.954, 21.92], [-7.449, 14.375, 21.92], [-2.8, 16.061, 21.92], [-5.512, 16.482, 21.92], [-8.224, 16.904, 21.92], [-6.287, 19.012, 21.92], [-1.638, 15.078, 24.167], [-3.575, 12.97, 24.167], [-6.287, 13.392, 24.167], [-4.35, 15.499, 24.167], [-7.062, 15.92, 24.167], [-9.774, 16.342, 24.167], [-5.125, 18.028, 24.167], [-7.837, 18.449, 24.167], [-2.8, 10.441, 24.167], [-0.863, 12.548, 24.167]]}, "run_times": ["search of a film's placings with PET-MAD (100 atoms): 65 s on 16 vCPUs (AMD EPYC).", "r²SCAN+rVV10 relaxation of a slab, 5 runs (40 to 100 atoms): 86 to 209 s each on 16 vCPUs (AMD EPYC, Intel Xeon).", "r²SCAN+rVV10 levels of a slab (100 atoms): 75 s on 16 vCPUs (AMD EPYC)."]}